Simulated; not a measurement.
{"formula": "C4H4BrCsN2O3", "space_group": "P2_1/c", "property": "surface energy and band edges", "of": {"face": "(1 1 1)", "termination": "H, with OHBr at 0.40 Å beneath it as cut"}, "method": {"name": "r²SCAN+rVV10 on a slab, with HSE06 for the band edges that are marked so", "program": "dft", "known_error": "In our tests on ten faces, ionisation energies were on average 0.4 eV off in HSE06 and 0.8 in r²SCAN, and up to 1.1 and 1.7 too low (MgO), and seven faces' affinities 0.3 and 0.4 eV off on average, and up to 0.9 and 1.2; the surface energy is untested."}, "notes": ["The band edges are the crystal's own, and leave out the face's states in the gap.", "The cut isn't flat, but goes round some atoms.", "The cut breaks 3.8 Cs–O (3.06 to 3.17 Å) and 1.0 Cs–Br (3.63 Å) bonds per nm², besides 1.0 H–Br (2.28 Å) contacts, for the two new faces together.", "The slab is bare and stoichiometric. A learned potential (PET-OMat) chose its cut and starting positions, from which r²SCAN+rVV10 relaxed it, with its middle held. A reconstruction may have been missed.", "The remaining notes are on the crystal's structure and ground state.", "The gap in r²SCAN+rVV10 is typically 20 to 30% too narrow, by our tests."], "values": {"surface_energy_J_per_m2": 0.21, "ionisation_energy_eV": 6.17, "electron_affinity_eV": 2.64, "ionisation_energy_hse06_eV": 6.64, "electron_affinity_hse06_eV": 2.23, "gap_at_face_eV": 2.65, "filled_surface_states_above_valence_top_eV": 0.88, "tensile_surface_stress_averaged_over_directions_N_per_m": 0.0, "outer_atoms_move_out_from_slab_middle_A": {"H": 0.11}}, "structure": {"cell": {"a": 8.974, "b": 9.06, "c": 13.546, "beta": 131.85}, "sites": [["Cs", "4e", 0.1399, 0.1088, 0.3651], ["C", "4e", 0.233, 0.6356, 0.6608], ["C", "4e", 0.3432, 0.7296, 0.1762], ["C", "4e", 0.3399, 0.5116, 0.5573], ["C", "4e", 0.3995, 0.7234, 0.0943], ["O", "4e", 0.1416, 0.6288, 0.6981], ["O", "4e", 0.3641, 0.1045, 0.0226], ["O", "4e", 0.4548, 0.6109, 0.0779], ["N", "4e", 0.2517, 0.5135, 0.6095], ["N", "4e", 0.3962, 0.6444, 0.5429], ["H", "4e", 0.2002, 0.0871, 0.1128], ["H", "4e", 0.2641, 0.6289, 0.1621], ["H", "4e", 0.4861, 0.7313, 0.2799], ["H", "4e", 0.4683, 0.6382, 0.5079], ["Br", "4e", 0.126, 0.1801, 0.6315]], "relaxed_in": "r²SCAN+rVV10", "starting_structure": "a measured one from the Crystallography Open Database", "slab": {"atoms": 300, "thickness_A": 19.7, "surface_cell": {"a": 12.75, "b": 16.3, "gamma": 90.3}}}, "ground_state": {"method": "r²SCAN+rVV10", "program": "dft", "energy_above_hull_meV_per_atom": 86, "magnetic_order": "none"}, "run_times": {"this_property": ["The learned potential PET-OMat, first guess at the structure, which DFT may not use (60 atoms): 20 s on 4 vCPUs (Intel Xeon).", "The learned potential PET-OMat, screening and relaxations of candidate slabs, 5 runs: from 11 s (at most 128 atoms) to 23 min (at most 200 atoms, 6 faces) on 16 vCPUs (AMD EPYC), summing to 63 min.", "r²SCAN+rVV10 relaxation in a fixed cell, 10 runs (cell with vacuum): from 57 s (120 atoms, 4 k-points, 8 steps) to 4.3 min (180 atoms, 2 k-points, 18 steps) on 16 vCPUs, summing to 17 min.", "r²SCAN+rVV10 single point, 18 runs: from 9 s (60 atoms, 3×3×3 k-mesh) to 6.4 min (300 atoms, 4 k-points, cell with vacuum) on 16 vCPUs, summing to 20 min.", "r²SCAN+rVV10 single point with band energies, 6 runs: from 8 s (60 atoms, 8 k-points, bands at 1 k-point) to 9.5 min (300 atoms, 4 k-points, bands at 14 k-points, cell with vacuum) on 16 vCPUs, summing to 21 min.", "HSE06 single point with band energies (60 atoms, 8 k-points, bands at 1 k-point): 30 s on 32 vCPUs (Intel Xeon).", "HSE06 single point, 5 runs (cell with vacuum): from 69 s (120 atoms, 2 k-points) to 2.2 min (120 atoms, 4 k-points) on 16 vCPUs, summing to 8.3 min.", "Together these used 35 vCPU-hours.", "These runs were for 5 cuts of its faces together."]}}